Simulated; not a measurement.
{"formula": "Sr4Al6CrO16", "space_group": "I-4m2", "property": "Seebeck coefficient against doping and temperature", "of": {"carriers": "holes"}, "method": {"name": "Boltzmann equation at a constant relaxation time, on HSE06's bands with spin–orbit coupling, as our own script fitted them to its levels and r²SCAN's", "program": "The DFT code and BoltzTraP2 26.3.1", "known_error": "In our only tests with gaps over 1 eV in r²SCAN, on three oxides and TiCoSb, whose gaps reach 2.2 eV, it fell short of all 14 measured coefficients, typically by a third."}, "notes": ["BoltzTraP2 interpolated the bands from 34 k-points that symmetry leaves distinct, and misses further points near the edges by about 1 meV.", "Each mass is that of one parabolic band with as many holes and the same conductivity or Seebeck coefficient.", "The values without an axis are for grains of all orientations side by side.", "While one sign of carrier conducts, the coefficient depends on how the relaxation time changes with energy, and not on its length. The second set of values has scattering in proportion to the density of states, which in doped crystals missed measurements by more, nearly always falling short, and sometimes had the wrong sign.", "The highest power factor is sought among the dopings of 10¹⁷ to 10²¹ per cm³ that give the coefficient the carriers' own sign, and leave the Fermi level within 0.5 eV of the gap.", "Doping only moves the Fermi level in the static crystal's bands, which is crude at 10²¹ per cm³. Phonon drag and polarons are left out, and whether the crystal can be so doped or so heated isn't calculated.", "The remaining notes are on the crystal's structure and ground state.", "In a chromate or an alkali metal's vanadate, the gap in r²SCAN can be too wide, as four were by 15 to 23% in our tests."], "values": {"net_doping_per_cm3": [1e+18, 1e+19, 1e+20, 1e+21], "seebeck_coefficient_microvolt_per_K": {"300 K": [566, 369, 183, 56], "600 K": [657, 459, 265, 91], "900 K": [706, 508, 311, 124]}, "seebeck_coefficient_with_scattering_by_density_of_states_microvolt_per_K": {"300 K": [507, 311, 133, 20], "600 K": [597, 400, 207, 39], "900 K": [649, 451, 254, 69]}, "seebeck_coefficient_by_axis_microvolt_per_K": {"a": {"300 K": [565, 368, 181, 58], "600 K": [657, 459, 265, 94], "900 K": [708, 509, 313, 128]}, "c": {"300 K": [568, 372, 187, 53], "600 K": [658, 460, 265, 86], "900 K": [702, 504, 307, 117]}}, "conductivity_over_relaxation_time_1e18_per_ohm_m_s": {"300 K": [0.015, 0.15, 1.4, 11], "600 K": [0.013, 0.12, 1.2, 9.5], "900 K": [0.0095, 0.095, 0.93, 7.2]}, "conductivity_over_relaxation_time_by_axis_1e18_per_ohm_m_s": {"a": {"300 K": [0.014, 0.14, 1.4, 11], "600 K": [0.012, 0.12, 1.2, 9.2], "900 K": [0.0093, 0.093, 0.9, 7.1]}, "c": {"300 K": [0.015, 0.15, 1.5, 12], "600 K": [0.013, 0.13, 1.3, 10], "900 K": [0.01, 0.1, 0.98, 7.5]}}, "fermi_level_below_the_valence_band_top_eV": {"300 K": [-0.11, -0.04, 0.03, 0.17], "600 K": [-0.27, -0.15, -0.03, 0.15], "900 K": [-0.47, -0.29, -0.11, 0.11]}, "conductivity_mass_in_electron_masses": {"300 K": [1.9, 1.9, 2.0, 2.5], "600 K": [2.3, 2.3, 2.3, 3.0], "900 K": [3.0, 3.0, 3.0, 3.9]}, "seebeck_mass_in_electron_masses": {"300 K": [1.8, 1.8, 1.8, 1.9], "600 K": [1.8, 1.8, 1.8, 1.6], "900 K": [1.7, 1.7, 1.7, 1.6]}, "highest_power_factor_over_relaxation_time_1e10_W_per_m_K2_s": {"300 K": 5.1, "600 K": 11, "900 K": 13}, "doping_at_that_power_factor_per_cm3": {"300 K": 2e+20, "600 K": 4e+20, "900 K": 5e+20}, "seebeck_coefficient_at_that_power_factor_microvolt_per_K": {"300 K": 138, "600 K": 165, "900 K": 184}, "gap_of_these_bands_eV": 4.07}, "structure": {"cell": {"a": 9.402, "c": 9.552}, "sites": [["Sr", "8g", 0.2435, 0.2435, 0], ["Al", "2a", 0, 0, 0], ["Al", "2b", 0, 0, 0.5], ["Al", "8i", 0.2485, 0, 0.2532], ["Cr", "2c", 0, 0.5, 0.25], ["O", "8h", 0.3388, 0.8388, 0.25], ["O", "8i", 0.1553, 0, 0.0966], ["O", "8i", 0.1635, 0, 0.4145], ["O", "8i", 0.3572, 0, 0.8507]], "relaxed_in": "r²SCAN", "starting_structure": "a calculated one from the Materials Project"}, "ground_state": {"method": "r²SCAN", "program": "dft", "energy_above_hull_meV_per_atom": 8, "magnetic_order": "none"}, "notes_on_the_results": {"notes": ["The bands are r²SCAN's, corrected by a fit to HSE06's own levels at 29 k-points. Near the edges the fit misses a point that is left out of it by about 4 meV, on average.", "The bands have a gap of 4.07 eV, against a gap of 2.81 eV in r²SCAN with spin–orbit coupling.", "Within 0.3 eV of their top, the valence bands have maxima at Γ (one valley).", "The remaining notes are on the crystal's structure and ground state.", "The crystal lies 8 meV per atom above another structure of this formula, in space group Pna2_1."]}, "run_times": {"this_property": ["r²SCAN+SOC single point with band energies, 4 runs (27 atoms, 3×3×3 k-mesh): from 15 s (bands at 4 k-points) to 50 s (bands at 18 k-points) on 16 vCPUs, summing to 2.4 min.", "Gaussian-process model of a hybrid's correction to the bands, 3 runs: 1 to 2 s each on 4 vCPUs (AMD EPYC), summing to 5 s.", "HSE06+SOC single point with band energies, 2 runs (27 atoms, 2×2×2 k-mesh, light settings): 2.0 min (bands at 7 k-points) and 3.7 min (bands at 18 k-points) on 32 vCPUs (Intel Xeon).", "BoltzTraP2, band interpolation and Boltzmann transport (27 atoms, 36 bands, 34 irreducible k-points): 10 s on 4 vCPUs (AMD EPYC).", "BoltzTraP2, band interpolation and search for valleys (27 atoms, 36 bands, 34 irreducible k-points): 3 s on 4 vCPUs (AMD EPYC).", "Together these used 3.7 vCPU-hours."]}}